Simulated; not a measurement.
{"formula": "CdZn3O4", "space_group": "P3m1", "property": "elastic stiffness", "method": {"name": "r²SCAN, from the stresses under strains of about 1% with the atoms relaxed, at 0 K", "program": "dft", "known_error": "In our tests of r²SCAN on semiconductors and insulators without moments, the bulk modulus was typically 6% from the measured one (167 crystals), and the shear modulus 4%, mostly too high (57)."}, "notes": ["The constants are the independent ones, in Voigt's notation, with x along a and y in the plane of a and b.", "The first three moduli are a polycrystal's, as Hill's means of Reuss's and Voigt's bounds, and they give the sound speeds and the Debye temperature. The hydrostatic bulk modulus is a single crystal's, in the limit of zero pressure. The minimum conductivity is Cahill's estimate of what vibrations alone would carry in the same solid fully disordered, at high temperature, and isn't the crystal's.", "An elastically stable crystal can still have unstable vibrations.", "The remaining notes are on the crystal's structure and ground state.", "The gap of an oxide of Zn, Cd, In or tetravalent Sn in r²SCAN is often half the real one."], "caution": "The crystal's structure or ground state is in some doubt; see the notes after the results.", "structure": {"cell": {"a": 3.299, "c": 10.877}, "sites": [["Cd", "1a", 0, 0, 0], ["Zn", "1a", 0, 0, 0.4951], ["Zn", "1b", "1/3", "2/3", 0.2587], ["Zn", "1b", "1/3", "2/3", 0.7311], ["O", "1a", 0, 0, 0.2029], ["O", "1a", 0, 0, 0.6755], ["O", "1b", "1/3", "2/3", 0.4393], ["O", "1b", "1/3", "2/3", 0.9098]], "relaxed_in": "r²SCAN", "starting_structure": "a calculated one from the Materials Project"}, "values": {"bulk_modulus_GPa": 134, "shear_modulus_GPa": 31.3, "young_modulus_GPa": 87.1, "poisson_ratio": 0.39, "elastically_stable": true, "elastic_constants_GPa": {"C11": 175, "C12": 108, "C13": 106, "C33": 220, "C44": 23.0, "C14": -1.4}, "density_g_per_cm3": 6.04, "hydrostatic_bulk_modulus_GPa": 133, "bulk_modulus_bounds_GPa": [133, 134], "shear_modulus_bounds_GPa": [29.9, 32.7], "universal_anisotropy_index": 0.46, "bulk_over_shear_modulus": 4.27, "young_moduli_along_x_y_z_GPa": [98.0, 98.0, 141], "linear_compressibilities_along_x_y_z_per_TPa": [2.86, 2.86, 1.81], "longitudinal_sound_speed_km_per_s": 5.39, "transverse_sound_speed_km_per_s": 2.28, "mean_sound_speed_km_per_s": 2.57, "debye_temperature_K": 328, "minimum_lattice_thermal_conductivity_W_per_m_K": 1.0}, "ground_state": {"method": "r²SCAN", "program": "dft", "energy_above_hull_meV_per_atom": 56, "magnetic_order": "none"}, "notes_on_the_results": {"notes": ["The remaining notes are on the crystal's structure and ground state.", "Another structure of this formula, one from Alexandria in space group Pmn2_1, lies 31 meV per atom below the crystal."]}, "run_times": {"this_property": ["r²SCAN relaxation in a fixed cell for the elastic constants, 4 runs (8 atoms, 676 k-points): from 13 s (3 steps) to 54 s (5 steps) on 4 vCPUs, summing to 2.5 min.", "r²SCAN relaxation in a fixed cell for the elastic constants (8 atoms, 676 k-points, 5 steps): 4 s on one H100 GPU.", "r²SCAN single point for the elastic constants (8 atoms, 676 k-points): 9 s on 4 vCPUs (Intel Xeon 6975P-C).", "Together these used 11 vCPU-minutes and 4 s of an H100."]}}